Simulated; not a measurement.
{"formula": "RbCrO3Cl", "space_group": "P2_1/c", "property": "lattice thermal conductivity", "of": {"temperature_K": 600}, "method": {"name": "the phonons' Boltzmann equation with three-phonon, four-phonon and isotope scattering, and wave-like tunnelling between branches, on forces from r²SCAN", "program": "The DFT code, phono3py 4.13 and FourPhonon 1.3, with our own scripts for the force constants", "known_error": "In our tests near 300 K, some in PBEsol, crystals that were too anharmonic for this method or had imaginary modes came out at 0.3 to 4 times the measured value."}, "notes": ["An element's sites are numbered in the order in which the structure lists them.", "Wavevectors q are in the reciprocal axes of the conventional cell.", "The remaining notes are on the crystal's structure and ground state.", "In a chromate or an alkali metal's vanadate, the gap in r²SCAN can be too wide, as four were by 15 to 23% in our tests."], "caution": "Some of these results are doubtful; see the notes after them.", "structure": {"cell": {"a": 8.038, "b": 7.583, "c": 8.023, "beta": 90.9}, "sites": [["Rb", "4e", 0.1833, 0.1446, 0.1353], ["Cr", "4e", 0.2223, 0.6275, 0.1299], ["Cl", "4e", 0.4521, 0.7213, 0.6411], ["O", "4e", 0.0718, 0.7341, 0.6178], ["O", "4e", 0.2072, 0.5113, 0.2953], ["O", "4e", 0.2233, 0.5011, 0.9707]], "relaxed_in": "r²SCAN", "starting_structure": "a measured one from the Crystallography Open Database"}, "values": {"conductivity_W_per_m_K": null}, "ground_state": {"method": "r²SCAN", "program": "dft", "energy_above_hull_meV_per_atom": 5, "magnetic_order": "none"}, "notes_on_the_results": {"notes": ["The conductivity isn't settled, since at 600 K the calculated widths of its phonons are on average 65.2% of their frequencies, counting none as over 100%, and we trust this perturbation theory only up to 8%. Without four-phonon scattering, whose calculated rates are unsure once they are so high, the mean width would be 10.4%. The fitted force constants give no imaginary phonon.", "The solution itself came to 0.95 W/(m K), as a mean over directions. That and the figures below may be far off, and count as no values. In our tests, crystals that were too anharmonic mostly came out at 0.4 to 0.9 times their measured conductivities, but CuI at 4 times. The force constants were fitted to the forces in 70 randomly displaced supercells, with Born charges found by perturbation theory with r²SCAN.", "By direction, the solution came to 0.71 W/(m K) along a, 1.03 along b and 1.11 along c.", "The heat capacity is 1.87 MJ/(m³ K). In displacements as large as classical thermal motion's, the cubic forces are 22% of the harmonic ones. The strongest bonds set that figure, which says little of a loosely held atom. Over all the modes, most of which carry little heat, the phonons' widths are on average 65.2% of their frequencies, and would be 10.4% without four-phonon scattering. Four-phonon collisions make 82% of the scattering of those that carry the heat.", "Half of the heat is carried by phonons below 27 cm⁻¹, and nine tenths below 320, in a spectrum that reaches 1042 and whose widest gap runs from 482 to 974. Half is carried by free paths of over 0.21 nm, in modes that hold 0.62% of the heat capacity. Half is carried by phonons that are faster than 1.4 km/s, and half by those that live longer than 0.21 ps. These medians follow whichever modes still carry the heat, so more scattering can raise them.", "By frequency, in steps of 50 cm⁻¹ from zero, the shares of the heat are 67, 17, 3, 0, 1, 0, 3, 1, 0 and 4%, with 3% above 500. By branch, counted from the lowest at each wavevector, the first 6 carry 16, 25, 16, 2, 3 and 2%, and the other 66 together 35%.", "These are the 8 modes with the largest shares of the heat on this mesh of 343 wavevectors, each with its number of equivalent wavevectors, its frequency, speed and lifetime, and their joint share: branch 3 at q = (0, 0, 1/7), ×2, 18 cm⁻¹, 3.0 km/s, 0.85 ps, 5.0%; branch 3 at q = (1/7, 0, 0), ×2, 16 cm⁻¹, 2.7 km/s, 0.71 ps, 3.4%; branch 2 at q = (0, 0, 1/7), ×2, 8 cm⁻¹, 1.5 km/s, 2.0 ps, 3.0%; branch 2 at q = (0, 1/7, 1/7), ×4, 17 cm⁻¹, 1.9 km/s, 0.62 ps, 2.8%; branch 2 at q = (0, 1/7, 0), ×2, 11 cm⁻¹, 1.7 km/s, 1.0 ps, 2.2%; branch 3 at q = (1/7, 0, −1/7), ×2, 22 cm⁻¹, 2.6 km/s, 0.53 ps, 2.2%; branch 1 at q = (0, 1/7, 1/7), ×4, 13 cm⁻¹, 1.5 km/s, 0.76 ps, 2.0%; branch 2 at q = (1/7, 0, −1/7), ×2, 14 cm⁻¹, 1.9 km/s, 0.90 ps, 2.0%. The modes nearest Γ also stand for the longer waves that the mesh misses, so their shares, and those of the lowest frequencies, depend on the mesh. The four-phonon rates are sampled at random, so the lifetime and share of a mode that is scattered mostly that way can be far off.", "It would be 13% higher without four-phonon scattering, the same with one isotope of each element, and the same by relaxation times, which treat every collision as resisting the flow. Tunnelling between modes gives 99% of it, or 0.94 W/(m K), which is left out of the shares of the heat above. In grains of 100 nm, whose walls scatter every phonon, it is 0.95 W/(m K), or 100% as much. That includes 0.94 W/(m K) of tunnelling, which was calculated again with the walls' scattering added to the modes' widths. Of the heat in those grains, tunnelling aside, half is carried below 27 cm⁻¹ and nine tenths below 321, and the lowest three branches carry 58%. With tunnelling, the conductivity within such a grain is 0.71 W/(m K) along a, 1.03 along b and 1.11 along c. Tunnelling isn't calculated again for the mean values without four-phonon scattering and with one isotope of each element, but is held at 0.94 W/(m K).", "By the fitted force constants, the lowest optical mode at Γ is 30 cm⁻¹, with 62% of its kinetic energy on Rb and 31% on O (15% on O1); and the lowest mode of the waves that double the cell, at q = (0, 1/2, 0), is 17 cm⁻¹, with 48% of its kinetic energy on Rb, 35% on O (16% on O3 and 13% on O1) and 15% on Cl. Under 40 cm⁻¹ the fit can be off by tens of cm⁻¹, and can hide a weak instability. A mode can be low because its atoms are heavy, so these shares needn't show which atom is held most loosely.", "At 600 K its phonons are strongly damped. Heat then also shifts their frequencies, which is left out, and can change the value by a third or more. The widths and the four-phonon share may be too high, and the conductivity too low, since the crystal has stiff bonds, with phonons up to 1042 cm⁻¹, and where such bonds swing, as in a molecular ion, this method can overstate four-phonon scattering.", "In its harmonic spectrum, by frozen waves, a mode at Γ or on the zone's boundary is too soft, beside the calculation's noise, to be sure of its frequency or that it's real."]}, "run_times": {"this_property": ["Drawing of randomly displaced supercells: 3 s on 4 vCPUs (AMD EPYC).", "r²SCAN single point, 74 runs: from 9 s (72 atoms, 4 k-points) to 32 s (120 atoms, 4 k-points) on 16 vCPUs (AMD EPYC), summing to 21 min.", "r²SCAN DFPT permittivity and Born charges with their ground state (24 atoms, 3×3×3 k-mesh, further k-points of its own for the field's response): 18 s on 16 vCPUs (AMD EPYC).", "phono3py and FourPhonon, phonon Boltzmann transport with three-phonon scattering and randomly sampled four-phonon processes, after a fit of force constants to given forces (24 atoms, 343 three-phonon q-points): 9.0 min on 16 vCPUs (AMD EPYC).", "Together these used 8.0 vCPU-hours."]}}